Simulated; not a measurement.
{"formula": "ZrTiO4", "space_group": "P2_12_12", "property": "spin–orbit splittings at the band edges", "method": {"name": "r²SCAN with spin–orbit coupling", "program": "dft", "known_error": "In our tests on 11 semiconductors with no atom heavier than tellurium, r²SCAN's split-off energies were typically 5% under the measured ones (in Carrier and Wei, arXiv:cond-mat/0403409), while its gaps are usually too narrow, and its spin splittings have had only one test against measurement (Sakano et al., arXiv:1205.3005)."}, "notes": ["The bands, and so the gap, were made self-consistent with spin–orbit coupling, with no atom moved.", "The remaining notes are on the crystal's structure and ground state.", "In a wide-gap oxide of Ti, V, Nb, Ta, Mo or W, the gap in r²SCAN is typically 0 to 15% below the measured edge of absorption, by our tests."], "values": {"r²SCAN_gap_without_the_coupling_eV": 3.16, "r²SCAN_gap_with_the_coupling_eV": 3.15, "valence_top_at": "Γ", "conduction_bottom_at": "Γ", "valence_spin_splitting_meV": 0, "valence_spin_splitting_coefficient_α_eV_Å": "under 0.05", "conduction_spin_splitting_meV": 0, "conduction_spin_splitting_coefficient_α_eV_Å": "under 0.05"}, "measured": ["Measured on ZrTiO4 (alloy, Pbcn): band gap 3.65 eV (diffuse reflectance at room temperature)."], "structure": {"cell": {"a": 4.738, "b": 5.096, "c": 5.648}, "sites": [["Zr", "2a", 0, 0, 0.0769], ["Ti", "2b", 0, 0.5, 0.4305], ["O", "4c", 0.2169, 0.6607, 0.1493], ["O", "4c", 0.2381, 0.1772, 0.375]], "relaxed_in": "r²SCAN", "starting_structure": "a calculated one from the Materials Project"}, "ground_state": {"method": "r²SCAN", "program": "dft", "energy_above_hull_meV_per_atom": 56, "magnetic_order": "none"}, "notes_on_the_results": {"notes": ["Without the coupling, neither edge is a threefold level that lies clear of the other bands, so no split-off energy is given.", "Spins at the valence edge: the band's two branches lie within 1 meV of each other. Near Γ they have no splitting that is linear in k, or one with a coefficient under 0.05 eV Å. The fit gives about 0.011, which is too small to be resolved here.", "Spins at the conduction edge: the band's two branches lie within 1 meV of each other. Near Γ they have no splitting that is linear in k, or one with a coefficient under 0.05 eV Å. The fit gives about 0.023, which is too small to be resolved here.", "The remaining notes are on the crystal's structure and ground state.", "Another structure of this formula, one from Alexandria in space group P2/c, lies 52 meV per atom below the crystal."]}, "run_times": {"this_property": ["r²SCAN+SOC single point with band energies (12 atoms, 72 k-points, with a search for the band edges over many further k-points): 19 s on 16 vCPUs (AMD EPYC)."]}}